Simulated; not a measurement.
{"formula": "Sr2Fe2(PO4)3F2", "space_group": "P-1", "property": "Bader charges", "method": {"name": "r²SCAN+U (U = 2.5 eV on Fe), with Bader's analysis of the density", "program": "our DFT code", "known_error": "In our tests on over 100 crystals, our DFT code's and VASP's mean charges of an element differed by 0.01 e in the median, and by about 0.3 e at most, in perchlorates, where our DFT code's match a calculation with all the electrons."}, "notes": ["Sites are numbered by element in the order of the structure's list, and are given only where an element's atoms differ by 0.05 e or more.", "A Bader charge is not an oxidation state: in a salt it's usually smaller, and in an alloy it also counts how the atoms share the space.", "Our own script averages the atoms' charges, and gives any maximum of the density on a bond between two like atoms of a non-metal or metalloid to those atoms.", "The remaining notes are on the crystal's structure and ground state.", "In our tests on oxides, the gap in r²SCAN with a U missed measured ones by 0.5 eV on average, and was about as often too wide as too narrow.", "r²SCAN+U can choose the wrong magnetic order, or give one to a crystal that really has none."], "values": {"mean_charges_e": {"Sr": 1.73, "Fe": 2.07, "P": 3.89, "O": -1.47, "F": -0.83}, "charges_of_unlike_sites_e": {"O1": -1.48, "O2": -1.54, "O3": -1.47, "O4": -1.49, "O5": -1.45, "O6": -1.45, "O7": -1.48, "O8": -1.48, "O9": -1.48, "O10": -1.53, "O11": -1.38, "O12": -1.4}, "mean_basin_volumes_Å3": {"Sr": 17.2, "Fe": 7.3, "P": 2.8, "O": 15.4, "F": 13.8}}, "structure": {"cell": {"a": 7.953, "b": 8.552, "c": 8.958, "alpha": 101.69, "beta": 114.37, "gamma": 90.38}, "sites": [["Sr", "2i", 0.1133, 0.3019, 0.4216], ["Sr", "2i", 0.2969, 0.7985, 0.4252], ["Fe", "2i", 0.1852, 0.426, 0.8345], ["Fe", "2i", 0.3329, 0.0766, 0.1647], ["P", "2i", 0.049, 0.7456, -0.0011], ["P", "2i", 0.2686, 0.0439, 0.7597], ["P", "2i", 0.4768, 0.4361, 0.2307], ["O", "2i", 0.0093, 0.6488, 0.1077], ["O", "2i", 0.1466, 0.8992, 0.6292], ["O", "2i", 0.1256, 0.2049, 0.1352], ["O", "2i", 0.1433, 0.6551, 0.8943], ["O", "2i", 0.1738, 0.8908, 0.1342], ["O", "2i", 0.1892, 0.1988, 0.7096], ["O", "2i", 0.2916, 0.0393, 0.936], ["O", "2i", 0.3239, 0.4843, 0.7076], ["O", "2i", 0.3792, 0.4098, 0.0398], ["O", "2i", 0.3768, 0.5311, 0.3236], ["O", "2i", 0.4629, 0.0501, 0.7546], ["O", "2i", 0.4932, 0.7346, 0.7277], ["F", "2i", 0.0421, 0.5835, 0.3933], ["F", "2i", 0.3481, 0.1057, 0.4158]], "relaxed_in": "r²SCAN+U (U = 2.5 eV on Fe)", "starting_structure": "a calculated one from the Materials Project"}, "ground_state": {"method": "r²SCAN+U", "program": "our DFT code", "energy_above_hull_meV_per_atom": 35, "magnetic_order": "antiferromagnetic"}, "run_times": {"this_property": ["Our DFT code, r²SCAN+U single point with Bader charges (84 atoms, 90 k-points, spin-polarised): 8.0 min on 32 vCPUs (AMD EPYC)."]}}